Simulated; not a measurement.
{"series": "Guests making the same hops into vacancies of amorphous TiSi, in which only the guest changes", "guest": "Ir", "host": "amorphous TiSi", "what": "One Ir atom on a site of Ti, hopping into a vacancy of that site's element beside it. A real glass needn't diffuse by vacancies, which can close up, above all when it's warm.", "method": "Plane-wave PAW DFT in our DFT code, in neutral cells at the host's own lattice, with a Gaussian smearing of 0.1 eV and no vibrational terms. r²SCAN relaxed the atoms to about 0.025 eV/Å, and ran climbing-image elastic bands to 0.06, at the one k-point (¼, ¼, ¼) and without the program's default test that a top has only one unstable direction. Its energies are single points with a search for lower electronic states, on a shifted 2×2×2 mesh, with a smooth cutoff centred on 570 eV, and are extrapolated to no smearing. PBEsol and RPBE have the same structures, scaled to the host's volume in that functional, with no relaxation or search of their own, so a very low barrier can come out negative. They start from r²SCAN's state, or for a foreign guest from V to Ni afresh, with a moment on it.", "search": "The learned potential PET-MAD-S 1.6 tried 24 random vacancies, each with up to three of its nearest like atoms. 23 stayed open at both ends of a hop with a barrier, and each took its easiest such hop. r²SCAN ran 12 of them for the host's own atom, and these are among those that it confirmed. So they aren't a fair sample of all its sites, and probably favour that atom over a guest. A guest starts from that atom's band. The potential also relaxed three bowed paths for it, and r²SCAN ran the lowest that went another way, if that was about as low. Other neighbours' hops, and the vacancy's way back round the guest, weren't tried.", "definitions": "The substitution energy is that of exchanging a host atom for the guest, with both elements as reservoirs. It and the binding count from any lower state to which the host relaxed once its atom was put back (host_settled_by_eV). A vacancy's formation energy is against its own element too. The binding is positive where the guest makes the vacancy cheaper to form. The barrier is the path's top over its start. The activation over the host's own atom is the guest's barrier, less that atom's on the same hop and less the binding. An element's reference is its crystal, relaxed in each functional: face-centred cubic Ir; hexagonal close-packed Ti. A rate is (kT/h) exp(−barrier/kT), with that prefactor assumed, for a guest that is already at the start. It ignores the hop back, and so is no rate of diffusion. Neighbours lie within 0.45 Å of the sum of the two covalent radii. Charges and volumes are Bader's, and are null where the program warned of unstable basins at or beside the guest, and for Be, whose charges proved erratic. Moments are Hirshfeld's, and in a host that is otherwise no magnet a small one on the cell alone may be an artefact. atoms_near lists those within 3.6 Å of the guest, by their x, y and z from it in Å. band is at the one k-point, and gives each image's distance of the guest from its start in Å, and its energy in eV. Of the other bands, an unfinished one was usually stopped as too high, so its top is no saddle, and one to no well ends under 0.05 eV below its top. band's_warnings are the program's own codes. estimated_change_at_a_relaxed_volume_eV comes from the pressures and the bulk modulus, and isn't included in any value.", "lab_check": "This sort of host hasn't been checked. In metallic glasses, changes between guests in the main method's mean activation over the host's own atom missed those in measured activation energies of diffusion by 105% of their size.", "known_errors": "Sites differ, and one guest's barriers in one host scatter by a median 60% of their mean. A missed path leaves a barrier too high. Twice as many bowed paths from another seed moved 48 barriers by a mean of 0.000 eV (0.0% of their mean size). Going from the one k-point to the mesh moved 1309 barriers of voids and vacancies by a mean of 0.05 eV (5% of their mean size), and a 3×3×3 mesh then moved 16 voids' barriers by a mean of 0.02 eV (1% of their mean size). VASP's r²SCAN, on the same structures, differed from 23 barriers by a mean of 0.005 eV (0.5% of their mean size). The test of a top's order left 13 voids' barriers unchanged, 12 of them in metallic glasses. Three more, in trial cells of nitrides, gave no comparison, as the repeat found a lower start. No larger cell was tried.", "the_host": {"cells": "3 periodic cells with no surface, chosen from four or five for a low energy and no strong Bragg peak, though so small a cell can be partly ordered or demixed. Learned potentials quenched them from the melt (NEP89, under 1 GPa, at about 2, 10 and 30 K/ps). The learned PET-MAD-S 1.6 annealed each briefly and kept whichever of 450 or more local disturbances, swaps of unlike atoms among them, lowered it, and r²SCAN relaxed it to about zero stress. Such a glass can still settle further, and a deposited film can be more porous, less pure or crystalline.", "atoms_in_a_cell": {"Si": 54, "Ti": 54}, "in_r²SCAN_without_spin": {"density_g_cm3": 4.21, "one_cell's_rough_bulk_modulus_GPa": 140, "states_at_the_Fermi_level_per_eV_and_atom": 0.58, "mean_Bader_charges_e": {"Si": -1.16, "Ti": 1.16}}}, "over_the_hops": {"on_Ti_sites": {"substitution_energy_eV": {"count": 4, "mean": {"r²SCAN": -0.02, "PBEsol": 0.07, "RPBE": -0.04}, "r²SCAN's_range": [-0.33, 0.33], "r²SCAN's_standard_error": 0.15, "methods'_agreement_beyond_0.05_eV": {"on_each_member's_sign": {"agree": 4, "disagree": 0}, "on_each_pair's_order": {"agree": 6, "disagree": 0}}}, "binding_to_the_vacancy_eV": {"count": 3, "mean": {"r²SCAN": -0.42, "PBEsol": -0.41, "RPBE": -0.38}, "r²SCAN's_range": [-0.5, -0.28], "r²SCAN's_standard_error": 0.07, "methods'_agreement_beyond_0.05_eV": {"on_each_member's_sign": {"agree": 3, "disagree": 0}, "on_each_pair's_order": {"agree": 2, "disagree": 0, "too_close_to_tell": 1}}}, "barrier_eV": {"count": 4, "mean": {"r²SCAN": 0.77, "PBEsol": 0.79, "RPBE": 0.72}, "r²SCAN's_range": [0.53, 0.97], "r²SCAN's_standard_error": 0.1, "methods'_agreement_beyond_0.05_eV": {"on_each_member's_sign": {"agree": 4, "disagree": 0}, "on_each_pair's_order": {"agree": 5, "disagree": 1}}}, "activation_over_the_host's_own_atom_eV": {"count": 3, "mean": {"r²SCAN": 0.17, "PBEsol": 0.12, "RPBE": 0.17}, "r²SCAN's_range": [0.02, 0.39], "r²SCAN's_standard_error": 0.11, "methods'_agreement_beyond_0.05_eV": {"on_each_member's_sign": {"agree": 1, "disagree": 1, "too_close_to_tell": 1}, "on_each_pair's_order": {"agree": 2, "disagree": 0, "too_close_to_tell": 1}}}}}, "hops": [{"hop": 1, "cell": 1, "between_sites_of": "Ti", "doubts": ["Some of these results are doubtful; see the notes after them."], "barrier_eV": {"r²SCAN": 0.53, "PBEsol": 0.62, "RPBE": 0.49}, "end_over_start_eV": {"r²SCAN": -0.49, "PBEsol": -0.32, "RPBE": -0.39}, "substitution_energy_eV": {"r²SCAN": 0.11, "PBEsol": 0.24, "RPBE": 0.08}, "binding_to_the_vacancy_eV": {"r²SCAN": -0.28, "PBEsol": -0.18, "RPBE": -0.24}, "activation_over_the_host's_own_atom_eV": {"r²SCAN": 0.02, "PBEsol": -0.03, "RPBE": 0.03}, "barrier_of_the_host's_own_atom_eV": {"r²SCAN": 0.79, "PBEsol": 0.83, "RPBE": 0.7}, "vacancy's_formation_energy_with_no_guest_eV": {"r²SCAN": 2.57, "PBEsol": 2.69, "RPBE": 2.38}, "log10_of_the_hop's_rate_per_s": {"100 °C": {"r²SCAN": 5.7, "PBEsol": 4.5, "RPBE": 6.2, "spread": 1.7}, "400 °C": {"r²SCAN": 9.2, "PBEsol": 8.5, "RPBE": 9.4, "spread": 0.9}}, "in_r²SCAN": {"with_no_vacancy": {"distance_from_the_site_Å": 0.5, "neighbours": {"Si": {"count": 4, "shortest_Å": 2.39, "mean_Å": 2.54}, "Ti": {"count": 7, "shortest_Å": 2.6, "mean_Å": 2.93}}, "charge_e": -1.76, "volume_Å³": 22.6, "moment_μB": 0.0}, "at_the_start": {"neighbours": {"Si": {"count": 5, "shortest_Å": 2.48, "mean_Å": 2.52}, "Ti": {"count": 5, "shortest_Å": 2.69, "mean_Å": 2.95}}, "charge_e": -1.5, "volume_Å³": 22.5, "moment_μB": 0.0, "atoms_near": "Si 1.93 -1.26 0.92; Si -1.04 1.66 1.57; Si -1.76 -1.69 0.68; Si 1.82 1.39 -1.10; Si 0.35 -2.41 -0.75; Ti -0.19 -0.68 2.60; Ti 1.61 1.68 1.54; Ti -1.45 -1.25 -2.19; Ti -2.99 0.70 0.28; Ti -0.10 1.96 -2.64; Si -1.71 2.91 -0.89; Si -2.60 1.01 -2.24"}, "at_the_top": {"neighbours": {"Si": {"count": 4, "shortest_Å": 2.4, "mean_Å": 2.51}, "Ti": {"count": 4, "shortest_Å": 2.75, "mean_Å": 2.97}}, "charge_e": -1.49, "volume_Å³": 24.5, "moment_μB": 0.0, "atoms_near": "Si -0.25 -2.39 0.00; Si 1.40 -1.17 1.59; Si 1.51 1.81 -0.58; Ti -2.05 -1.13 -1.45; Si -0.12 0.00 -2.80; Ti 0.95 1.74 2.06; Ti -0.66 2.28 -1.96; Si -2.30 -1.64 1.29; Ti -0.80 -0.43 3.08; Si 2.25 -2.73 -0.48; Si -1.81 1.86 2.48"}, "moving_most_across_the_top": "the guest", "at_the_end": {"neighbours": {"Si": {"count": 5, "shortest_Å": 2.45, "mean_Å": 2.5}, "Ti": {"count": 4, "shortest_Å": 2.78, "mean_Å": 2.95}}, "charge_e": -1.39, "volume_Å³": 23.9, "moment_μB": 0.0}, "jump_Å": 2.24, "neighbours_left_behind": 4, "other_atoms_that_moved_over_1_Å": ["Ti 1.0"], "band": [[0.0, 0.0], [0.1, 0.07], [0.4, 0.4], [0.9, 0.51], [1.6, 0.22], [2.1, -0.22], [2.2, -0.3], [2.2, -0.38]], "moved_with_spin": false, "rise_in_the_cell's_pressure_from_start_to_top_GPa": 0.13, "estimated_change_at_a_relaxed_volume_eV": {"barrier": 0.0}}, "notes_on_the_results": {"doubts": ["At the end, the guest lies over 1 Å from its place in the hop of the host's own atom."]}}, {"hop": 2, "cell": 1, "between_sites_of": "Ti", "no_binding": "The guest's places with and without the vacancy are 1.0 Å apart, so the difference between two sites might count as binding.", "doubts": ["At the start, the guest lies over 1 Å from its place in the hop of the host's own atom."], "barrier_eV": {"r²SCAN": 0.88, "PBEsol": 0.95, "RPBE": 0.81}, "end_over_start_eV": {"r²SCAN": 0.19, "PBEsol": 0.51, "RPBE": 0.28}, "substitution_energy_eV": {"r²SCAN": 0.33, "PBEsol": 0.32, "RPBE": 0.27}, "barrier_of_the_host's_own_atom_eV": {"r²SCAN": 0.69, "PBEsol": 0.48, "RPBE": 0.59}, "vacancy's_formation_energy_with_no_guest_eV": {"r²SCAN": 2.22, "PBEsol": 2.21, "RPBE": 2.04}, "log10_of_the_hop's_rate_per_s": {"100 °C": {"r²SCAN": 1.1, "PBEsol": 0.1, "RPBE": 1.9, "spread": 1.8}, "400 °C": {"r²SCAN": 6.6, "PBEsol": 6.0, "RPBE": 7.1, "spread": 1.1}}, "in_r²SCAN": {"with_no_vacancy": {"distance_from_the_site_Å": 0.3, "neighbours": {"Si": {"count": 7, "shortest_Å": 2.37, "mean_Å": 2.59}, "Ti": {"count": 5, "shortest_Å": 2.8, "mean_Å": 3.04}}, "charge_e": -1.59, "volume_Å³": 20.8, "moment_μB": 0.0}, "at_the_start": {"neighbours": {"Si": {"count": 6, "shortest_Å": 2.44, "mean_Å": 2.48}, "Ti": {"count": 4, "shortest_Å": 2.91, "mean_Å": 3.07}}, "charge_e": -1.61, "volume_Å³": 22.0, "moment_μB": 0.0, "atoms_near": "Si 0.99 2.06 -0.84; Si -2.06 -1.31 -0.27; Si -1.86 1.07 1.21; Si 0.44 -0.04 -2.45; Si 0.68 -2.20 0.94; Si 1.33 -0.31 2.18; Ti -1.13 -0.95 2.51; Ti 0.38 2.11 1.97; Ti 0.09 -2.49 -1.63; Ti -1.65 3.01 -0.43; Ti 3.10 1.42 0.90; Si -1.90 -0.48 -3.00; Si -3.35 1.06 -0.72"}, "at_the_top": {"neighbours": {"Si": {"count": 5, "shortest_Å": 2.35, "mean_Å": 2.44}, "Ti": {"count": 4, "shortest_Å": 2.89, "mean_Å": 3.07}}, "charge_e": -1.65, "volume_Å³": 22.3, "moment_μB": 0.0}, "moving_most_across_the_top": "the guest", "at_the_end": {"neighbours": {"Si": {"count": 5, "shortest_Å": 2.36, "mean_Å": 2.45}, "Ti": {"count": 6, "shortest_Å": 2.81, "mean_Å": 3.08}}, "charge_e": -1.76, "volume_Å³": 23.3, "moment_μB": 0.0}, "jump_Å": 2.62, "neighbours_left_behind": 7, "other_atoms_that_moved_over_1_Å": ["Si 1.3", "Ti 1.1"], "band": [[0.0, 0.0], [0.1, 0.21], [0.8, 0.86], [1.2, 0.71], [1.4, 0.61], [1.6, 0.59], [1.8, 0.56], [2.2, 0.48], [2.6, 0.26], [2.6, 0.29], [2.6, 0.31]], "band's_warnings": ["neb_end_point"], "moved_with_spin": false, "rise_in_the_cell's_pressure_from_start_to_top_GPa": 0.35, "estimated_change_at_a_relaxed_volume_eV": {"barrier": 0.03}}}, {"hop": 3, "cell": 2, "between_sites_of": "Ti", "barrier_eV": {"r²SCAN": 0.7, "PBEsol": 0.45, "RPBE": 0.59}, "end_over_start_eV": {"r²SCAN": -0.16, "PBEsol": -0.21, "RPBE": -0.13}, "substitution_energy_eV": {"r²SCAN": -0.33, "PBEsol": -0.19, "RPBE": -0.28}, "binding_to_the_vacancy_eV": {"r²SCAN": -0.48, "PBEsol": -0.53, "RPBE": -0.44}, "activation_over_the_host's_own_atom_eV": {"r²SCAN": 0.09, "PBEsol": -0.07, "RPBE": 0.03}, "barrier_of_the_host's_own_atom_eV": {"r²SCAN": 1.09, "PBEsol": 1.05, "RPBE": 1.0}, "vacancy's_formation_energy_with_no_guest_eV": {"r²SCAN": 1.97, "PBEsol": 2.03, "RPBE": 1.84}, "log10_of_the_hop's_rate_per_s": {"100 °C": {"r²SCAN": 3.4, "PBEsol": 6.8, "RPBE": 4.9, "spread": 3.4}, "400 °C": {"r²SCAN": 7.9, "PBEsol": 9.8, "RPBE": 8.7, "spread": 1.9}}, "in_r²SCAN": {"with_no_vacancy": {"distance_from_the_site_Å": 0.4, "neighbours": {"Si": {"count": 5, "shortest_Å": 2.42, "mean_Å": 2.54}, "Ti": {"count": 8, "shortest_Å": 2.85, "mean_Å": 3.05}}, "charge_e": -1.71, "volume_Å³": 22.8, "moment_μB": 0.0}, "at_the_start": {"neighbours": {"Si": {"count": 5, "shortest_Å": 2.39, "mean_Å": 2.51}, "Ti": {"count": 6, "shortest_Å": 2.8, "mean_Å": 3.02}}, "charge_e": -1.65, "volume_Å³": 23.5, "moment_μB": 0.0, "atoms_near": "Si -1.06 1.54 -1.49; Si 2.23 -0.12 -0.95; Si -1.07 -1.71 -1.39; Si -1.83 1.45 0.76; Ti -2.54 -1.03 0.59; Ti 0.36 -0.08 -2.80; Si 2.41 0.99 1.12; Ti 0.40 2.55 1.58; Ti 1.39 2.44 -1.29; Ti 1.04 -0.11 3.00; Ti 1.39 -2.41 -1.55; Si -1.33 -1.25 3.00; Ti 2.95 -1.60 1.13"}, "at_the_top": {"neighbours": {"Si": {"count": 4, "shortest_Å": 2.41, "mean_Å": 2.47}, "Ti": {"count": 5, "shortest_Å": 2.74, "mean_Å": 2.9}}, "charge_e": -1.49, "volume_Å³": 22.8, "moment_μB": 0.0, "cell's_moment_μB": 0.4, "atoms_near": "Si -1.35 -0.90 -1.78; Si 1.78 1.14 -1.29; Si 1.08 -2.21 0.41; Si -1.30 -0.15 2.15; Ti 1.18 -1.20 -2.17; Ti -2.66 0.64 -0.15; Ti 2.78 -0.25 0.66; Ti 0.87 1.27 2.48; Si 1.27 -1.21 2.54; Ti -0.10 1.20 -3.01; Si -1.14 2.83 -1.46; Si 2.34 2.45 0.62"}, "moving_most_across_the_top": "the guest", "at_the_end": {"neighbours": {"Si": {"count": 5, "shortest_Å": 2.33, "mean_Å": 2.41}, "Ti": {"count": 5, "shortest_Å": 2.83, "mean_Å": 3.13}}, "charge_e": -2.0, "volume_Å³": 24.6, "moment_μB": 0.0}, "jump_Å": 3.01, "neighbours_left_behind": 8, "other_atoms_that_moved_over_1_Å": [], "band": [[0.0, 0.0], [0.6, 0.51], [1.5, 0.66], [2.1, 0.51], [2.3, 0.2], [2.6, 0.43], [3.0, -0.25]], "moved_with_spin": false, "rise_in_the_cell's_pressure_from_start_to_top_GPa": -0.38, "estimated_change_at_a_relaxed_volume_eV": {"barrier": -0.02}}}, {"hop": 4, "cell": 3, "between_sites_of": "Ti", "doubts": ["Some of these results are doubtful; see the notes after them."], "barrier_eV": {"r²SCAN": 0.97, "PBEsol": 1.15, "RPBE": 1.0}, "end_over_start_eV": {"r²SCAN": -0.3, "PBEsol": -0.26, "RPBE": -0.18}, "substitution_energy_eV": {"r²SCAN": -0.18, "PBEsol": -0.09, "RPBE": -0.23}, "binding_to_the_vacancy_eV": {"r²SCAN": -0.5, "PBEsol": -0.5, "RPBE": -0.47}, "activation_over_the_host's_own_atom_eV": {"r²SCAN": 0.39, "PBEsol": 0.47, "RPBE": 0.44}, "barrier_of_the_host's_own_atom_eV": {"r²SCAN": 1.08, "PBEsol": 1.18, "RPBE": 1.02}, "vacancy's_formation_energy_with_no_guest_eV": {"r²SCAN": 2.47, "PBEsol": 2.56, "RPBE": 2.29}, "log10_of_the_hop's_rate_per_s": {"100 °C": {"r²SCAN": -0.2, "PBEsol": -2.6, "RPBE": -0.6, "spread": 2.4}, "400 °C": {"r²SCAN": 5.9, "PBEsol": 4.6, "RPBE": 5.6, "spread": 1.3}}, "in_r²SCAN": {"with_no_vacancy": {"distance_from_the_site_Å": 0.9, "neighbours": {"Si": {"count": 6, "shortest_Å": 2.38, "mean_Å": 2.45}, "Ti": {"count": 5, "shortest_Å": 2.99, "mean_Å": 3.11}}, "charge_e": -2.04, "volume_Å³": 22.5, "moment_μB": 0.0, "cell's_moment_μB": 0.1}, "at_the_start": {"neighbours": {"Si": {"count": 6, "shortest_Å": 2.39, "mean_Å": 2.44}, "Ti": {"count": 4, "shortest_Å": 2.98, "mean_Å": 3.12}}, "charge_e": -2.03, "volume_Å³": 23.2, "moment_μB": 0.0, "cell's_moment_μB": 0.2, "atoms_near": "Si -0.79 -0.52 2.20; Si 1.56 -1.56 -0.99; Si -0.14 -0.20 -2.40; Si 0.44 2.35 -0.35; Si -2.12 -0.64 -1.15; Si 1.00 1.36 1.84; Ti 2.67 -0.56 1.19; Ti 2.28 0.94 -1.72; Si -1.87 -2.45 0.35; Ti 0.45 -2.94 1.23; Ti -2.14 2.05 -1.39; Ti -0.37 -3.01 -1.84"}, "at_the_top": {"neighbours": {"Si": {"count": 5, "shortest_Å": 2.36, "mean_Å": 2.55}, "Ti": {"count": 4, "shortest_Å": 2.63, "mean_Å": 3.02}}, "charge_e": -1.51, "volume_Å³": 24.0, "moment_μB": 0.0, "cell's_moment_μB": 0.9, "atoms_near": "Si 1.38 1.13 -1.55; Si 1.87 -0.26 1.53; Si 0.31 -1.42 -1.98; Si -2.49 -0.41 0.69; Ti -1.78 0.62 -1.83; Si -1.59 -2.21 -0.96; Ti 1.95 2.31 0.80; Ti -0.46 2.94 -1.04; Ti 2.83 -0.86 -1.19; Si -0.43 2.87 1.52; Si -2.49 2.25 0.60; Si 0.84 -2.20 2.70"}, "moving_most_across_the_top": "the guest", "at_the_end": {"neighbours": {"Si": {"count": 6, "shortest_Å": 2.44, "mean_Å": 2.52}, "Ti": {"count": 7, "shortest_Å": 3.05, "mean_Å": 3.22}}, "charge_e": -1.39, "volume_Å³": 22.6, "moment_μB": 0.0}, "jump_Å": 3.28, "neighbours_left_behind": 7, "other_atoms_that_moved_over_1_Å": ["Si 1.1"], "band": [[0.0, 0.0], [0.1, 0.16], [0.4, 0.5], [1.1, 0.73], [1.2, 0.81], [1.2, 0.98], [1.6], [2.2, 0.99], [2.6, 0.6], [3.2, -0.11], [3.3, -0.19]], "moved_with_spin": false, "rise_in_the_cell's_pressure_from_start_to_top_GPa": 0.13, "estimated_change_at_a_relaxed_volume_eV": {"barrier": 0.0}}, "notes_on_the_results": {"doubts": ["At the start, a host atom lies over 1 Å from its place in the hop of the host's own atom.", "At the end, a host atom lies over 1 Å from its place in the hop of the host's own atom."]}}], "run_times": ["r²SCAN relaxations and elastic bands in our DFT code, for a hop into a vacancy, 4 runs (107 atoms): 23 to 32 s each on one H200.", "searches for lower electronic states, and single points in r²SCAN, PBEsol and RPBE, in our DFT code, 11 runs (107 to 108 atoms): 809 to 4,330 s each on 16 vCPUs (AMD EPYC, Intel Xeon).", "a search for paths on the learned potential PET-MAD-S 1.6, 4 runs (107 atoms): 892 to 1,100 s each on 4 vCPUs (AMD EPYC).", "r²SCAN relaxations and elastic bands in our DFT code, for a hop into a vacancy, 4 runs (107 atoms): 470 to 4,138 s each on 16 vCPUs (AMD EPYC, Intel Xeon).", "searches for lower electronic states, and single points in r²SCAN, PBEsol and RPBE, in our DFT code, 4 runs (107 atoms): 104 to 161 s each on one H200.", "r²SCAN relaxations in our DFT code, of a guest on the host's site, 4 runs (108 atoms): 107 to 179 s each on 8 vCPUs (AMD EPYC).", "r²SCAN relaxation of an element's crystal in our DFT code, 2 runs (1 to 2 atoms): 9 to 26 s each on 8 vCPUs (AMD EPYC).", "PBEsol relaxation of an element's crystal in our DFT code, 2 runs (1 to 2 atoms): 7 to 22 s each on 8 vCPUs (AMD EPYC).", "RPBE relaxation of an element's crystal in our DFT code, 2 runs (1 to 2 atoms): 7 to 21 s each on 8 vCPUs (AMD EPYC)."]}